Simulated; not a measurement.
{"formula": "RbHg2RuBr8", "space_group": "P-1", "property": "band gap", "method": {"name": "HSE06, without phonons or spin–orbit coupling", "program": "dft", "known_error": "In our one test on a magnet of a 4d or 5d metal HSE06's gap was about 2 eV wider than the measured one, and in 44 magnetic insulators of 3d metals it missed by 0.7 eV on average."}, "notes": ["The least direct gap is taken within one spin.", "Spin–orbit coupling, which is left out, may change this gap.", "An atomic sphere holds only a third to three quarters of a 4d or 5d ion's spin.", "Coordinates of k are in the reciprocal axes of the conventional cell.", "The remaining notes are on the crystal's structure and ground state.", "The magnetic orders were compared without spin–orbit coupling, which is strong on Ru, and can change which is lowest.", "r²SCAN+rVV10 can choose the wrong magnetic order, or give one to a crystal that really has none."], "caution": "The crystal's structure or ground state is in some doubt; see the notes after the results.", "values": {"band_gap_eV": 1.89, "gap_type": "indirect", "valence_top_at": "zone-boundary point k = (0.5, 0.5, 0.5)", "conduction_bottom_at": "zone-boundary point k = (0, 0.5, 0.5)", "least_direct_gap_eV": 1.97, "least_direct_gap_at": "zone-boundary point k = (0, 0.5, 0.5)", "band_gap_with_spin_orbit_eV": null, "sizes_of_the_largest_moments_within_atomic_spheres_μB": {"Ru": 0.78}}, "structure": {"cell": {"a": 6.689, "b": 6.824, "c": 8.518, "alpha": 70.95, "beta": 84.34, "gamma": 83.74}, "sites": [["Rb", "1a", 0, 0, 0], ["Hg", "2i", 0.5032, 0.4196, 0.267], ["Ru", "1g", 0, 0.5, 0.5], ["Br", "2i", 0.0837, 0.5151, 0.7766], ["Br", "2i", 0.2926, 0.7082, 0.3669], ["Br", "2i", 0.2188, 0.1716, 0.5368], ["Br", "2i", 0.5001, 0.8048, 0.919]], "relaxed_in": "r²SCAN+rVV10", "starting_structure": "a calculated one from the Alexandria database"}, "ground_state": {"method": "r²SCAN+rVV10", "program": "dft", "energy_above_hull_meV_per_atom": 19, "band_gap_eV": 0.61, "band_gap_with_spin_orbit_eV": 0.6, "magnetic_order": "ferromagnetic", "kind_of_order_is_decided_in_this_method": false}, "notes_on_the_results": {"notes": ["Both edges belong to the minority spin.", "HSE06 with spin–orbit coupling isn't set up here for magnets. The change that the coupling makes in r²SCAN+rVV10 would leave a gap of 1.88 eV, but what it does to this partly filled shell there needn't hold in HSE06.", "The remaining notes are on the crystal's structure and ground state.", "The crystal's relaxation moved far from the starting structure.", "The magnetic order is undecided, since the lowest states are too close to rank with confidence.", "The gap depends on the order: in r²SCAN+rVV10 and on the same k-points, another state, with opposed spins and no net moment, has a gap that is 0.06 eV wider."]}, "run_times": {"this_property": ["HSE06 single point with band energies (12 atoms, 3×3×3 k-mesh, bands at 9 k-points, spin-polarised): 56 s on 16 vCPUs (Intel Xeon)."]}}